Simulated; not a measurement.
{"formula": "UBN", "space_group": "Cmcm", "property": "orbital make-up of the electronic states", "method": {"name": "r²SCAN, with Löwdin's projections of the states", "program": "our DFT code", "known_error": "In our tests on 61 crystals, our DFT code and VASP agreed within 0.05 eV on a centre and 1 point on a share nine times in ten, but another choice of orbitals often changes a share by 10 to 60% of itself, and typically moves a centre by 0.1 eV, or by 0.3 for an early metal's d and 0.7 for a metal's p."}, "notes": ["Our DFT code projects the states on free atoms' orbitals, made orthogonal by Löwdin's method, and our own script averages over energy, so counts and shares are approximate.", "A shell's centre is the mean energy of the middle 80% of its filled states, over all its element's atoms, and its marks are the means around their 10% and 90% points. Its count includes its share of the bonds, so a formally empty shell has one too.", "What a shell has below the lowest energy that is counted, as in the 2s bands of N, O and F, is left out, so its count can be short.", "Energies are from the Fermi level, and states are counted down to −12 eV. A shell may have gaps between its marks, so its centre is a mean and needn't be a level. Weight in a distant band can pull a mark far out, and the centre too.", "In reality the 5f states of U are much changed by spin–orbit coupling and by correlation, which are left out, so their figures are only a rough guide.", "Densities of states are of both spins, and are converged to about 5%, except beside narrow peaks and in dips. Those at the Fermi level are averaged over about 0.1 eV, so beside a steep edge they take in its tail.", "The rest of the states lies in shells that aren't named, such as most elements' outer s, or in no orbital, as between the atoms. Most metals' empty p shells aren't projected on, so their neighbours' counts and shares take in part of that weight.", "The d shell of U is wide enough to take in part of the neighbours' states, so its weight in the filled states and at the Fermi level can be too high.", "The remaining notes are on the crystal's structure and ground state.", "A partly filled 5f shell has several states in r²SCAN, and a calculation can end in one that is up to 0.1 eV per atom above the lowest, with another gap and another ranking of the magnetic orders. In our tests, r²SCAN's volumes for metals with moments on uranium ran from 4% too small to 7% too large. In our tests against measurement, r²SCAN bound U₂N₃ too strongly, by 0.12 to 0.15 eV per atom, though it had UN's formation energy right.", "DFT can miss strong correlation in the 5f bands of uranium, so the real states at the Fermi level may be quite different.", "r²SCAN can give a metal moments that are too large, or that the real one lacks, and can choose the wrong order."], "caution": "The crystal's structure or ground state is in some doubt; see the notes after the results.", "structure": {"cell": {"a": 3.697, "b": 11.782, "c": 3.281}, "sites": [["U", "4c", 0, 0.1363, 0.25], ["B", "4c", 0, 0.4641, 0.25], ["N", "4c", 0, 0.3362, 0.25]], "relaxed_in": "r²SCAN", "starting_structure": "a measured one from the Crystallography Open Database"}, "values": {"filled_shells": {"U 6d": {"electrons_per_atom": 2.1, "centre_eV": -4.02, "lower_mark_eV": -8.2, "upper_mark_eV": -1.0}, "U 5f": {"electrons_per_atom": 2.8, "centre_eV": -1.12, "lower_mark_eV": -4.3, "upper_mark_eV": -0.3}, "B 2p": {"electrons_per_atom": 2.0, "centre_eV": -4.43, "lower_mark_eV": -8.0, "upper_mark_eV": -1.6}, "N 2p": {"electrons_per_atom": 3.7, "centre_eV": -5.19, "lower_mark_eV": -7.5, "upper_mark_eV": -3.0}}, "states_at_the_fermi_level_per_eV_per_atom": 0.28, "mean_states_per_eV_per_atom_in_ranges_from_the_fermi_level": {"−1.5 to 0 eV": 0.6, "−0.3 to 0 eV": 0.31, "0 to 0.3 eV": 0.48, "0 to 1.5 eV": 1.25}, "shares_at_the_fermi_level_percent": {"U 5f": 85, "U 6d": 10, "B 2p": 2, "N 2p": 1, "the rest": 1}, "states_at_the_fermi_level_per_eV_per_atom_of_its_element": {"U 6d": 0.082, "U 5f": 0.72, "B 2p": 0.02, "N 2p": 0.012}}, "ground_state": {"method": "r²SCAN", "program": "our DFT code", "energy_above_hull_meV_per_atom": 0, "magnetic_order": "antiferromagnetic"}, "notes_on_the_results": {"notes": ["Within 1.5 eV of the Fermi level the density of states, per eV and atom and averaged over about 0.1 eV, is highest (1.81) at +1.20 eV. Within 1.5 eV of the Fermi level it is lowest (0.25) at −0.10 eV.", "The remaining notes are on the crystal's structure and ground state.", "The ground state's moments on uranium are the spins alone, without the orbital moments that spin–orbit coupling brings. The real moments on uranium, and their order, may be quite different, and in many such metals they vanish.", "Spin–orbit coupling takes the ground state's density of states at the Fermi level from 0.28 to 0.35 per eV per atom."]}, "run_times": {"this_property": ["Our DFT code, r²SCAN single point with density of states (12 atoms, 330 k-points, 2,200-point k-mesh for the density of states, spin-polarised): 59 s on 16 vCPUs (AMD EPYC)."]}}